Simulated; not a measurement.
{"formula": "Hg0.971Sr0.029Se", "space_group": "F-43m", "property": "random alloy", "of": {"alloy": "Hg1-xSrxSe", "x": 0.029}, "method": {"name": "r²SCAN+rVV10 on a special quasirandom cell of 70 atoms, at 0 K and without the entropy of mixing; the gap is HSE06's without spin–orbit coupling, self-consistent on one k-point, plus what a dense mesh adds in the end members, and with degenerate band edges averaged", "program": "The DFT code, and icet 4.0 for the arrangement", "known_error": "In our tests on 14 alloys of tetrahedral semiconductors, the gap (with spin–orbit coupling, where that was calculated) was on average 0.2 eV narrower than the measured one (mostly at low temperature)."}, "notes": ["HgSe's gap counts as negative, since its bands are inverted.", "In our tests two codes' mixing energies differed by up to 1.3 meV per atom, which here would be 0.09 eV in the interaction parameter.", "The cell holds a single Sr atom, so it shows an isolated impurity and no clusters.", "The distances are means over each shared site's 4 nearest atoms."], "values": {"band_gap_eV": 0, "band_gap_with_spin_orbit_eV": 0, "bowing_at_this_x_eV": -0.12, "end_members_gaps_in_this_structure_eV": {"HgSe": -0.22, "SrSe": 3.65}, "mixing_energy_meV_per_atom": 4.5, "interaction_parameter_eV_per_shared_site": 0.324, "formation_energy_eV_per_atom": -0.276, "density_g_per_cm3": 7.84, "volume_Å3_per_atom": 29.27, "volume_above_vegards_law_percent": -0.1, "mean_nearest_neighbour_distances_Å": {"Hg–Se": 2.66, "Sr–Se": 2.95}}, "structure": {"cell": {"a": 6.164}, "sites": [[{"Hg": 0.971, "Sr": 0.029}, "4a", 0, 0, 0], ["Se", "4c", 0.25, 0.25, 0.25]], "relaxed_in": "r²SCAN+rVV10", "starting_structure": "one between the relaxed HgSe and SrSe, both begun in the structure of HgSe, which is a measured one from the Crystallography Open Database"}, "ground_state": {"method": "r²SCAN+rVV10", "program": "dft", "energy_above_hull_meV_per_atom": 39}, "notes_on_the_results": {"notes": ["The bands are inverted, the s-like level lying 0.09 eV below the p-like top.", "With the coupling the bands are inverted, the s-like level lying 0.17 eV below the p-like top.", "The bowing is of the gap at Γ, which is −0.22 eV in HgSe and 3.94 in SrSe.", "Among measured and predicted phases the hull is of HgSe (P3_221) and SrSe (Fm-3m), and lies 35 meV per atom below the end members in this structure, from which the mixing energy is taken.", "The structure is the supercell's average, in HgSe's symmetry, and the atoms lie up to 0.31 Å from its sites. A learned potential took the relaxation's first steps, and DFT finished it.", "The formation energy is relative to solid Hg, fcc Sr (ferromagnetic in r²SCAN+rVV10, unlike the real metal; the moments lower that metal by about 8 meV per Sr atom) and trigonal Se.", "The HgSe on the hull lies 24 meV per atom below its usual form, which is in space group F-43m (COD 9000047)."]}, "run_times": {"this_property": ["The learned potential PET-MAD, first guess at the structure, which DFT may not use, 2 runs (2 atoms): 10 to 12 s each on 4 vCPUs.", "r²SCAN+rVV10 single point, 4 runs (2 atoms): from 5 s (6×6×6 k-mesh, spin-polarised) to 7 s (1,024 k-points, spin-polarised, light settings) on 4 vCPUs (AMD EPYC), summing to 22 s.", "r²SCAN+rVV10 relaxation, 2 runs (2 atoms): 11 s (12×12×12 k-mesh, 5 steps) and 12 s (15×15×15 k-mesh, 3 steps) on 4 vCPUs (AMD EPYC).", "r²SCAN+rVV10 single point with band energies, 3 runs (2 atoms, 9×9×9 k-mesh): from 5 s (bands at 2 k-points) to 9 s (bands at 413 k-points) on 4 vCPUs (AMD EPYC), summing to 21 s.", "r²SCAN+rVV10 single point with density of states (2 atoms, 13×13×13 k-mesh): 7 s on 4 vCPUs (AMD EPYC).", "r²SCAN+rVV10+SOC single point with density of states (2 atoms, 13×13×13 k-mesh): 27 s on 4 vCPUs (AMD EPYC).", "r²SCAN+rVV10+SOC single point with band energies (2 atoms, 13×13×13 k-mesh, bands at 7 k-points): 14 s on 4 vCPUs (AMD EPYC).", "r²SCAN+rVV10 single point, 4 runs (2 atoms): from 5 s (5×5×5 k-mesh, spin-polarised) to 13 s (280 k-points) on 4 vCPUs, summing to 30 s.", "r²SCAN+rVV10 relaxation, 4 runs (2 atoms): from 4 s (8×8×8 k-mesh, 2 steps) to 8 s (5×5×5 k-mesh, 4 steps) on 4 vCPUs, summing to 26 s.", "r²SCAN+rVV10 relaxation (70 atoms, 2×2×2 k-mesh, 5 steps): 2.5 min on 16 vCPUs (Intel Xeon).", "r²SCAN+rVV10 single point with band energies, 4 runs (2 atoms): from 4 s (5×5×5 k-mesh, bands at 12 k-points) to 8 s (5×5×5 k-mesh, bands at 47 k-points) on 4 vCPUs (Intel Xeon), summing to 24 s.", "r²SCAN+rVV10 single point with band energies (70 atoms, 1 k-point, bands at 1 k-point): 25 s on 16 vCPUs (Intel Xeon).", "The learned potential PET-MAD, relaxations of the shaken end members, with the choice of their supercell (70 atoms): 49 s on 4 vCPUs (AMD EPYC).", "HSE06 single point with band energies, 4 runs (2 atoms, bands at 2 k-points): from 6 s to 15 s (both of those: 35 k-points) on 16 vCPUs (Intel Xeon), summing to 39 s.", "icet and the learned potential PET-MAD, search for a special quasirandom structure, and its relaxation to start DFT from (70 atoms): 30 s on 4 vCPUs (AMD EPYC).", "r²SCAN+rVV10+SOC single point with band energies, 2 runs (2 atoms, 35 k-points, bands at 2 k-points): 5 s each on 4 vCPUs (AMD EPYC).", "HSE06 single point with unfolded bands (70 atoms, 1 k-point, bands at 1 k-point): 22 min on 32 vCPUs (Intel Xeon).", "Together these used 13 vCPU-hours.", "Of these, the runs added for a random alloy's supercell (methods run: a learned potential, r²SCAN+rVV10, HSE06, r²SCAN+rVV10+SOC) used 13 vCPU-hours.", "A calculation may also rest on runs that weren't added for it.", "Its runs, timed or not, include those on its pure end members."]}}